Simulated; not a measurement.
{"formula": "CuMg6CoO8", "space_group": "P4/mmm", "property": "magnetic moments under pressure", "method": {"name": "r²SCAN+U (U = 2.3 eV on Co), from cells of slightly less and more volume with the shape and atoms relaxed, at 0 K", "program": "dft", "known_error": "In our tests of r²SCAN on three strongly magnetic metals, the net moment's fall with pressure was within 12% of the measured one in two of them, but three times too small in YFe₂, and in 29 crystals whose d ln m/d ln V was 1 or more, another meta-GGA found no magnetic order in half, and typically differed by a factor of two in the rest."}, "notes": ["The remaining notes are on the crystal's structure and ground state.", "r²SCAN binds monovalent Cu in oxides too weakly against divalent Cu and the metal, by about 0.1 eV for each Cu atom in our test against measurement. So it makes Cu₂O unstable against CuO and Cu, though the real one is stable.", "r²SCAN+U can choose the wrong magnetic order, or give one to a crystal that really has none."], "caution": "The crystal's structure or ground state is in some doubt; see the notes after the results.", "values": {"log_moment_slope_with_log_volume": 0.13, "hydrostatic_bulk_modulus_GPa": 174}, "structure": {"cell": {"a": 4.221, "c": 8.386}, "sites": [["Cu", "1a", 0, 0, 0], ["Mg", "1c", 0.5, 0.5, 0], ["Mg", "1d", 0.5, 0.5, 0.5], ["Mg", "4i", 0, 0.5, 0.2481], ["Co", "1b", 0, 0, 0.5], ["O", "2e", 0, 0.5, 0.5], ["O", "2f", 0, 0.5, 0], ["O", "2g", 0, 0, 0.2495], ["O", "2h", 0.5, 0.5, 0.2501]], "relaxed_in": "r²SCAN+U (U = 2.3 eV on Co)", "starting_structure": "a calculated one from the Materials Project"}, "ground_state": {"method": "r²SCAN+U", "program": "dft", "energy_above_hull_meV_per_atom": 21, "magnetic_order": "ferrimagnetic"}, "notes_on_the_results": {"notes": ["With 2% less and more volume (steps of 0.02 in ln V), and the shape and atoms relaxed, in the same magnetic order, the pressure changes by +3.63 and −3.34 GPa, which is a bulk modulus of 174 GPa. Each 1% of volume changes a by 0.34% and c by 0.32%.", "The integral of the spin density's size, which is 0.24 μB per atom, changes by −0.28% when squeezed and by +0.24% when stretched, so d ln m/d ln V is 0.13. The net moment changes by +0.002 and −0.001 μB per formula unit.", "The remaining notes are on the crystal's structure and ground state.", "The ground state's Fermi level lies about 1.2 eV below a gap of about 0.4 eV, with 1 hole between them for every 16 atoms.", "The crystal comes out as a metal with its U, which suits insulators: a U favours moments, and an order of charges or orbitals that would open a gap can be missed."]}, "run_times": {"this_property": ["r²SCAN+U relaxation in a fixed cell, 7 runs (16 atoms, 588 k-points, spin-polarised): from 44 s (3 steps) to 86 s (4 steps) on 16 vCPUs (AMD EPYC), summing to 7.5 min."]}}